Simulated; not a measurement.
{"molecule": "LaH(OEt)2", "what": "The cross section and rate for the ionisation of diethoxohydridolanthanum by electrons, with its polarisability, in the gas", "formula": "C4H11LaO2", "ligands": {"OEt": "ethoxo"}, "about": "Each species is calculated as one molecule in vacuum, in its lowest form found. Molecules are chosen to fill series, and some have never been made.", "series": ["The ions of MH(OEt)2, in the gas", "The ions of La(OEt)2X, in the gas", "The ions of LaHX2, in the gas", "The ions of LaH₃₋ₙ(OEt)ₙ, in the gas"], "method": {"structure": "The lowest form found of the neutral, a singlet, from starts that the learned potential OrbMol-v2 proposed. It was relaxed in ωB97X-D3(BJ), in PySCF.", "cross_section": "The binary-encounter-Bethe (BEB) model of Kim and Rudd (Phys. Rev. A 50, 3954), a formula with no fitted constant, on the binding and kinetic energies of Hartree–Fock orbitals from PySCF 2.15.1. Those are in def2-TZVP. The level with the largest share (100%) of the orbital that ωB97X-D3(BJ)'s ion lacks is moved to ωB97M-V's vertical ionisation energy, as is any that lies above that, and the others keep Hartree–Fock's energies, which are often too deep. The rates depend strongly on those levels, so they're rougher than the peak. It's the total over all the ions that a collision gives, but leaves out excitation followed by autoionisation. Orbitals of like energies are listed together. Atoms beyond Ne have that basis uncontracted, and SBKJC core potentials, after Huo and Kim (Chem. Phys. Lett. 319, 576). Ionisation from those cores is left out.", "on_G₀W₀'s_levels": "The same sum, on ωB97X-D3(BJ)'s orbitals in that basis, with their binding energies from PySCF's G₀W₀ (density-fitted, by analytic continuation), and with no level moved. Each estimates a band of the photoelectron spectrum, without spin–orbit coupling, though beyond about 20 eV a real band often breaks up into satellites. Levels that DFT puts deeper than 40 eV only keep DFT's energies, and are marked so. A level's make-up is Löwdin's, in the free atoms' orbitals.", "dipole_and_polarisability": "ωB97M-V without its VV10 term, in PySCF, with all electrons in x2c-TZVPPall and diffuse functions. The polarisability is the electronic part alone, from the dipole in small static fields."}, "checks_against_measurements": ["On 1 measured peak cross section of a transition metal's compound, BEB on Hartree–Fock's levels is off by 0.30 Å² (2.0%), but that is too few to judge. BEB on G₀W₀'s levels is off by 9.7%.", "The rates, and the cross sections away from the peak, aren't checked.", "On 23 measured first photoelectron bands of transition metals' compounds (mostly closed shells), G₀W₀ is off by a mean of 0.25 eV (2.6%) and at most 0.7 eV, which passes the limit of 5% that was set beforehand. Their deeper levels aren't checked.", "On 16 measured polarisabilities (of hydrides, halides, three metallocenes and OsO4), ωB97M-V is off by a mean of 0.31 Å³ (3.6%), which passes the limit of 6% that was set beforehand, as do its trends. It had no case like this one, so this counts as unchecked."], "vertical_ionisation_energy_eV": {"ωB97M-V": 8.29, "PBE0-D3(BJ)": 7.94, "r²SCAN-D4": 7.66, "B2GP-PLYP-D3(BJ)": 8.01, "CCSD(T)": 8.12}, "Hartree–Fock_orbitals_[binding_eV,kinetic_eV,electrons]": [[8.9, 15.0, 2, "moved to the ionisation energy"], [11.1, 49.6, 8], [13.7, 34.3, 6], [14.0, 33.5, 2], [14.9, 44.0, 4], [16.0, 37.1, 2], [16.5, 38.6, 2], [16.9, 28.2, 4], [21.7, 39.1, 4], [26.2, 37.5, 4], [27.5, 24.4, 2], [28.0, 29.5, 4], [35.2, 66.3, 4], [48.3, 17.2, 2], [305.6, 436.0, 8], [557.8, 794.4, 4]], "BEB_cross_section_Å²": {"10 eV": 0.546, "12 eV": 1.42, "15 eV": 3.35, "20 eV": 7.45, "30 eV": 13.3, "50 eV": 18.5, "70 eV": 19.8, "100 eV": 19.4, "200 eV": 15.5, "500 eV": 9.19, "1000 eV": 5.59}, "its_peak": {"eV": 76, "Å²": 19.8}, "BEB_rate_coefficient_for_Maxwellian_electrons_m³_per_s": {"kT = 2 eV": {"value": 7.7e-16, "with_the_methods'_highest_and_lowest_ionisation_energies": [7.7e-16, 1.1e-15]}, "kT = 3 eV": {"value": 5e-15, "with_the_methods'_highest_and_lowest_ionisation_energies": [5e-15, 6.2e-15]}, "kT = 5 eV": {"value": 2.9e-14, "with_the_methods'_highest_and_lowest_ionisation_energies": [2.9e-14, 3.2e-14]}, "kT = 10 eV": {"value": 1.4e-13, "with_the_methods'_highest_and_lowest_ionisation_energies": [1.4e-13, 1.5e-13]}}, "on_G₀W₀'s_levels": {"G₀W₀_levels_[binding_eV,kinetic_eV,electrons,make-up]": [[8.2, 17.2, 2, "65% H 1s"], [9.8, 52.0, 6, "65% O 2p"], [9.9, 51.0, 2, "62% O 2p"], [12.9, 34.3, 6, "46% C 2p, 35% H 1s"], [13.2, 34.9, 2, "44% C 2p, 34% H 1s"], [13.6, 43.7, 4, "53% C 2p, 31% O 2p"], [14.8, 37.6, 2, "48% C 2p, 23% O 2p"], [15.1, 39.1, 2, "41% C 2p, 31% O 2p"], [15.6, 27.5, 4, "59% C 2p, 25% H 1s"], [19.6, 40.5, 4, "31% H 1s, 30% C 2s"], [23.2, 41.2, 4, "44% C 2s, 26% H 1s"], [25.3, 26.0, 4, "90% La 5p"], [25.3, 31.1, 2, "65% La 5p"], [29.7, 63.9, 4, "60% O 2s"], [43.6, 17.3, 2, "97% La 5s", "DFT's"], [279.7, 435.5, 8, "99% C 1s", "DFT's"], [521.6, 793.8, 4, "100% O 1s", "DFT's"]], "BEB_cross_section_Å²": {"10 eV": 0.608, "12 eV": 2.0, "15 eV": 4.53, "20 eV": 9.34, "30 eV": 16.0, "50 eV": 21.5, "70 eV": 22.7, "100 eV": 22.0, "200 eV": 17.5, "500 eV": 10.3, "1000 eV": 6.21}, "its_peak": {"eV": 73, "Å²": 22.7}, "BEB_rate_coefficient_for_Maxwellian_electrons_m³_per_s": {"kT = 2 eV": 1e-15, "kT = 3 eV": 6.6e-15, "kT = 5 eV": 3.6e-14, "kT = 10 eV": 1.7e-13}, "agreement": "Its first level, at 8.24 eV, is 1% below ωB97M-V's vertical ionisation energy. Its peak is 15% above that on Hartree–Fock's levels, and its rate at kT = 3 eV is 30% above theirs."}, "in_ωB97M-V": {"dipole_moment_D": 4.41, "mean_polarisability_Å³": 16.8}, "atoms_in_ωB97X-D3(BJ)_Å": "La 0.000 0.000 0.000; H -1.539 -1.429 -0.600; C 1.143 3.013 -2.587; C -0.148 3.049 -1.778; O -0.283 1.917 -0.964; H 1.241 3.907 -3.224; H 1.167 2.123 -3.238; H 2.018 2.969 -1.917; H -0.167 3.963 -1.153; H -1.014 3.121 -2.465; C 3.450 -0.604 -2.197; C 3.259 -1.121 -0.776; O 1.986 -0.811 -0.281; H 3.324 0.490 -2.231; H 2.707 -1.057 -2.874; H 4.455 -0.848 -2.579; H 3.411 -2.218 -0.756; H 4.035 -0.684 -0.117", "run_times": ["ωB97X-D3(BJ) relaxations of a neutral species, with its vibrations, and its single points in four functionals and with spin–orbit coupling, and its ions at that structure, its Hartree–Fock orbitals and its dipole in small fields, in PySCF (18 atoms): 1,048 s on 8 vCPUs (AMD EPYC).", "ωB97X-D3(BJ) single points of a neutral and its cation, with the neutral's Hartree–Fock orbitals and G0W0 levels, in PySCF (18 atoms): 108 s on 8 vCPUs (Intel Xeon)."]}